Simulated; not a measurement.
{"fragment": "C2H2", "formula": "C2H2", "covered_by": "SiCl*, 9 in the cell, or 9.3 a nm²", "face": "CsCl-type RuSi(110)", "about": "Part of a network of reactions for the thermal atomic layer deposition of RuSi on itself. The slab was cut from the crystal at rev-vdW-DF2's lattice (a = 2.931 Å), and is 6.3 Å thick, with its lowest 50% of atoms held and Ru and Si outermost. In rev-vdW-DF2 it had the lowest surface energy of 8 endings of 5 low-index faces that aren't polar, each in its smallest cell, at chemical potentials midway between those of the film's equilibria with its two neighbouring solids. In rev-vdW-DF2's tests of this slab with Cl, CO and an adatom, a finer k-mesh than the energies' moved an energy of adsorption by up to 0.03 eV (1.5%), a wider cell (where the site was the same) by 0.02 eV (1.1%), and more held layers by 0.04 eV (2.2%), where the percentages are of those energies' mean size. The film is taken to be this form of the crystal, though it may grow in another, or be amorphous.", "method": "Plane-wave PAW DFT in our DFT code. rev-vdW-DF2 made the structures and vibrations, from starts that learned potentials proposed, and r²SCAN+rVV10, optB88-vdW and RPBE are single points on those structures. optB88-vdW is close kin to rev-vdW-DF2, so their agreement shows little. RPBE has no dispersion, so it binds large fragments too weakly, to the slab and to each other. A star marks what is adsorbed. Energies are electronic, with no zero-point energy unless they say so. PET-MAD ran with D3 dispersion. The slab is Ru32Si32, with its lowest 32 atoms held, in a cell of 0.97 nm² by 27.5 Å, with a dipole correction. Its k-mesh is 2×2 shifted for structures and 3×3 for energies, which are extrapolated from a Gaussian smearing of 0.2 eV. Each energy had a search for lower electronic states. rev-vdW-DF2's also tested for a magnet, and the other methods have spin only where it found one. In a bond or a structure the slab's atoms are marked (s) and the layer's (l), and z is from the slab's highest atom under the layer alone. Atoms count as bonded within 1.22 times the sum of their covalent radii plus 0.1 Å, and hollows of different stacking aren't told apart. Wavenumbers are with the slab held still, so by the reduced mass the stretch of a bond to one of its atoms is too low, by up to about half where that atom is much the lighter. The layer is held still too, so the stretch of a heavy atom's bond to one of its light atoms can be several times too low. The layer's copies are spectators, and whatever the equation names is added to them. Every structure has that same count, which stay whole on the slab but are arranged anew, and its energy is taken against the layer alone, as its own search arranged it, which needn't be the lowest way. What is added can squeeze the spectators into the rest of a small cell, which can cost more than on a wide face at this coverage. Only a metal atom that is added, bare or in a complex, may bond to spectators, and not if one of its ligands is their like. Any other bond to one counts as another species, and so as another step. Whether such a layer would form, or last at a process's temperature, isn't tested here.", "the_layer_alone_in_rev-vdW-DF2": {"copies_by_their_bonds": {"Si to 2 Ru and 1 Si": 7, "Si to 1 Ru and 1 Si": 1, "Si to 2 Ru and 2 Si": 1}, "contacts_of_bonding_length_between_copies": {"Si–Si": 5, "Cl–Si": 1}}, "known_errors": ["Against 9 binding energies of H, O and small molecules on Ru, Rh and Ir, derived from measurements, the mean absolute error was 0.33 eV (29% of the mean size) in rev-vdW-DF2, 0.49 (43%) in r²SCAN+rVV10, 0.33 (29%) in optB88-vdW and 0.29 (25%) in RPBE. In rev-vdW-DF2, all of them were too strong. RPBE's error is mostly that of NH₃ and two alkanes, which it binds too weakly or not at all. In rev-vdW-DF2, 7 differences between them of over 0.2 eV (0.61 on average) were 25% off, and 100% had the right sign. So rev-vdW-DF2 missed our pass mark (0.2 eV and 25%, with differences under 50% off and 85% right in sign). Trends between faces are barely tested. No measured case had a halogen, a precursor or a large ligand, or was on Mo or a compound.", "That check is of clean faces. Among spectators only two values were checked, water's binding among O on Ru and CO's barrier to burning among O on Rh (with 0.44 of a layer, against the measured 0.5), and the mean absolute error was 0.18 eV (20% of the mean size) in rev-vdW-DF2, 0.33 (37%) in r²SCAN+rVV10, 0.18 (21%) in optB88-vdW and 0.27 (30%) in RPBE. These are too few for a pass.", "A lower arrangement may exist. A fragment that is no step's reactant has seldom had such a start.", "Of 161 random states and tops on covered faces, a search twice as long from another seed found one lower by over 0.1 eV for 29 (18%), by 1.12 eV at most, and only a higher one for 25. It found one for 1 of the 2 that had none.", "In 14 random cases with no spin in the narrower cells, VASP's r²SCAN+rVV10 gave the saddles' heights over their two ends within 0.008 eV of this program's on average (1.0% of their mean size), and 0.04 eV at worst."], "search": "The learned potential PET-MAD relaxed 72 starts, and then 32 changes to the lowest. Some were set aside, as a spectator broke up (27 starts); a spectator rose out of contact with the slab (15 starts); it bonded to a spectator (1 start). Another learned potential relaxed the lowest again. DFT relaxed 6 of the proposed structures. The given state is from one that was taken from the path of a step.", "reaction": "C2H2(g) → C2H2*", "its_energy_eV": {"covered": {"rev-vdW-DF2": -1.12, "r²SCAN+rVV10": -1.24, "optB88-vdW": -1.43, "RPBE": -0.62, "range": "0.81 eV, 73% of their mean size (0.31 eV without RPBE)", "signs": "agree"}, "clean": {"rev-vdW-DF2": -1.87, "r²SCAN+rVV10": -2.08, "optB88-vdW": -1.77, "RPBE": -1.11}}, "rise_from_the_clean_face_eV": {"rev-vdW-DF2": 0.75, "r²SCAN+rVV10": 0.84, "optB88-vdW": 0.34, "RPBE": 0.49, "range": "0.50 eV, 83% of their mean size (0.50 eV without RPBE)", "signs": "agree"}, "in_rev-vdW-DF2": {"bonded": "C to 2 Ru and 1 Si (×2)", "bonded_on_the_clean_face": "C to 1 Ru and 1 Si (×2)", "bonds_to_the_slab_Å": {"C1–Si(s)": [1.9], "C1–Ru(s)": [2.23, 2.33], "C3–Si(s)": [1.87], "C3–Ru(s)": [2.27, 2.27]}, "own_bonds_Å": {"C1–H2": 1.11, "C1–C3": 1.46, "C3–H4": 1.09}, "bader_charge_e": -1.57, "bader_charges_e": {"C1": -0.85, "H2": 0.06, "C3": -0.88, "H4": 0.1}, "work_function_eV": {"the_layer_alone": 5.11, "with_it": 5.47}, "wavenumbers_cm-1": "302 342 440 469 601 841 940 1088 1210 1259 2899 3038", "to_the_nearest_spectators_Å": ["H4–Cl(l) 2.34", "H2–Si(l) 2.79", "C1–Si(l) 3.06"], "structure_Å": "C1 0.00 0.00 0.75; H2 0.30 -0.19 1.80; C3 -1.25 0.75 0.81; H4 -1.50 0.94 1.85; Si(s) 1.21 -1.01 -0.30; Ru(s) 0.32 1.94 -0.31; Ru(s) -1.70 -1.17 -0.33; Si(s) -2.42 1.59 -0.39; Cl(l) -3.00 2.02 3.31; Si(l) 2.55 -1.74 2.37; Si(l) 1.59 2.48 1.61"}, "notes_on_the_results": {"doubts": ["C2H2*, with the layer, moves an atom of the slab by about 1.47 Å, so it doesn't simply lie on the face as that was cut."]}, "run_times": ["a search for a fragment's layers with the learned potential PET-MAD (96 atoms): 2,830 s on 16 vCPUs (AMD EPYC).", "anneals by molecular dynamics, and relaxations with a learned potential, and not DFT (82 atoms): 108 s on one shared H100.", "relaxations with a learned potential, and not DFT, 2 runs (82 to 86 atoms): 2 s each on one shared H100.", "rev-vdW-DF2 relaxation of a slab in our DFT code, 11 runs (82 to 86 atoms): 86 to 519 s each on 16 vCPUs (AMD EPYC, Intel Xeon).", "rev-vdW-DF2 single point on a slab in our DFT code, with a search for lower electronic states, 6 runs (82 to 86 atoms): 29 to 632 s each on 16 vCPUs (AMD EPYC, Intel Xeon).", "a search for a fragment's poses with the learned potential PET-MAD (68 atoms): 105 s on 16 vCPUs (AMD EPYC).", "a search for a fragment's poses among spectators with the learned potential PET-MAD (86 atoms): 399 s on 16 vCPUs (Intel Xeon).", "r²SCAN+rVV10 single point on a slab in our DFT code, with a search for lower electronic states, 3 runs (82 to 86 atoms): 271 to 320 s each on 16 vCPUs (Intel Xeon).", "optB88-vdW single point on a slab in our DFT code, with a search for lower electronic states, 3 runs (82 to 86 atoms): 56 to 140 s each on 16 vCPUs (Intel Xeon).", "RPBE single point on a slab in our DFT code, with a search for lower electronic states, 3 runs (82 to 86 atoms): 17 to 158 s each on 16 vCPUs (AMD EPYC, Intel Xeon).", "rev-vdW-DF2 force constants of an adsorbate by finite differences in our DFT code (86 atoms): 409 s on 16 vCPUs (Intel Xeon)."]}